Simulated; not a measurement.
{"formula": "LaAu2Ge2", "space_group": "I4/mmm", "property": "electric field gradients and quadrupole couplings", "method": {"name": "r²SCAN", "program": "dft", "known_error": "These runs use's own PAW data, which differ from the ground state's."}, "notes": ["The gradients are for atoms at rest. Vzz is the tensor's principal value of largest size. A coupling is the size of eQVzz/h, for the isotope's tabulated quadrupole moment Q (Stone, IAEA, INDC(NDS)-0833, 2021).", "Spin–orbit coupling is left out, which can move the gradients at and beside Au. In our tests it moved some heavy elements' by next to nothing, and Bi's in Bi₂Se₃ by over half."], "caution": "Some of these results are doubtful; see the notes after them.", "values": {"sites": {"La": {"Vzz_1e21_V_per_m2": -0.38, "asymmetry": 0.0, "isotope": "139La", "quadrupole_coupling_size_MHz": 1.91, "highest_NQR_line_MHz": 0.408}, "Au": {"Vzz_1e21_V_per_m2": -9.78, "asymmetry": 0.0, "Vzz_axis": "along c", "isotope": "197Au", "quadrupole_coupling_size_MHz": 129, "highest_NQR_line_MHz": 64.7}, "Ge": {"Vzz_1e21_V_per_m2": 4.42, "asymmetry": 0.0, "isotope": "73Ge", "quadrupole_coupling_size_MHz": 20.9, "highest_NQR_line_MHz": 3.49}}}, "structure": {"cell": {"a": 4.469, "c": 10.49}, "sites": [["La", "2a", 0, 0, 0], ["Au", "4d", 0, 0.5, 0.25], ["Ge", "4e", 0, 0, 0.3825]], "relaxed_in": "r²SCAN", "starting_structure": "a calculated one from the Alexandria database"}, "ground_state": {"method": "r²SCAN", "program": "dft", "energy_above_hull_meV_per_atom": 0, "magnetic_order": "none"}, "notes_on_the_results": {"notes": ["By Löwdin's projections in the DFT code, Au's d orbitals hold 9.61 electrons, and dxy + dx²−y² − (dxz + dyz)/2 − dz² is +0.03, with z along the axis of Vzz. These counts move charge from anions to cations, so they compare only between sites with like neighbours, and to about 0.03 electron. A positive imbalance makes Vzz more positive, but uneven p orbitals, which aren't counted, often outweigh it.", "The gradient at Au is less sure than the known error says. Those of linear gold(I) were 11 to 38% too small, and those of square-planar gold(III) up to 1.9 mm/s off, most of all where the measured one is near zero.", "At La and Ge, a coarser mesh of k-points may change the gradient by up to a quarter, or by 0.04 × 10²¹ V/m² where it is small."]}, "run_times": {"this_property": ["r²SCAN single point with electric field gradients (5 atoms, 3,888 k-points): 40 s on 4 vCPUs (Intel Xeon).", "r²SCAN single point with electric field gradients on a coarser k-mesh as a check (5 atoms, 1,728 k-points): 16 s on 4 vCPUs (Intel Xeon).", "r²SCAN single point (5 atoms, 864 k-points): 16 s on 4 vCPUs (AMD EPYC).", "Together these used 4.8 vCPU-minutes."]}}